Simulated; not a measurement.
{"formula": "Ti4NSe5", "space_group": "C2/m", "property": "Bader charges", "method": {"name": "r²SCAN, with Bader's analysis of the density", "program": "our DFT code", "known_error": "In our tests on over 100 crystals, our DFT code's and VASP's mean charges of an element differed by 0.01 e in the median, and by about 0.3 e at most, in perchlorates, where our DFT code's match a calculation with all the electrons."}, "notes": ["Sites are numbered by element in the order of the structure's list, and are given only where an element's atoms differ by 0.05 e or more.", "A Bader charge is not an oxidation state: in a salt it's usually smaller, and in an alloy it also counts how the atoms share the space.", "Our own script averages the atoms' charges, and gives any maximum of the density on a bond between two like atoms of a non-metal or metalloid to those atoms.", "Electrons between the atoms, as in an electride, count as an atom's unless the density has a maximum there."], "values": {"mean_charges_e": {"Ti": 1.63, "N": -1.92, "Se": -0.92}, "charges_of_unlike_sites_e": {"Se1": -0.96, "Se2": -0.95, "Se3": -0.87}, "mean_basin_volumes_Å3": {"Ti": 9.6, "N": 13.4, "Se": 26.3}}, "structure": {"cell": {"a": 15.707, "b": 3.39, "c": 7.048, "beta": 102.41}, "sites": [["Ti", "4i", 0.1341, 0, 0.0666], ["Ti", "4i", 0.4991, 0, 0.2124], ["N", "2a", 0, 0, 0], ["Se", "2c", 0, 0, 0.5], ["Se", "4i", 0.3335, 0, 0.1724], ["Se", "4i", 0.3385, 0, 0.6677]], "relaxed_in": "r²SCAN", "starting_structure": "a calculated one from the Alexandria database"}, "ground_state": {"method": "r²SCAN", "program": "our DFT code", "energy_above_hull_meV_per_atom": 118, "magnetic_order": "none"}, "run_times": {"this_property": ["Our DFT code, r²SCAN single point with Bader charges (10 atoms, 576 k-points): 28 s on 16 vCPUs (Intel Xeon)."]}}